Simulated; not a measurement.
{"formula": "Sr2MnZrO6", "space_group": "Fm-3m", "property": "magnetic ground state among collinear orders", "method": {"name": "r²SCAN+U (U = 1.7 eV on Mn)", "program": "dft", "known_error": "On oxides and halides with a U in our tests, it told rightly whether a magnet has a net moment or is an antiferromagnet in 158 of 184, missed measured ordered moments by 0.3 μB on average, and gave an order to 10 of 11 that really have none."}, "notes": ["The moments are spins alone, and a site's is that within a sphere whose radius is about 0.4 of its atom's shortest bond.", "In our tests on oxides, the gap in r²SCAN with a U missed measured ones by 0.5 eV on average, and was about as often too wide as too narrow."], "caution": "Some of these results are doubtful; see the notes after them.", "structure": {"cell": {"a": 7.919}, "sites": [["Sr", "8c", 0.25, 0.25, 0.25], ["Mn", "4a", 0, 0, 0], ["Zr", "4b", 0.5, 0.5, 0.5], ["O", "24e", 0.2393, 0, 0]], "relaxed_in": "r²SCAN+U (U = 1.7 eV on Mn)", "starting_structure": "a calculated one from the Materials Project"}, "values": {"magnetic_order": "antiferromagnetic", "kind_of_order_is_decided_in_this_method": true, "net_moment_μB_per_formula_unit": 0.0, "site_moments_μB": {"Mn": [2.56, -2.56]}, "list_of_orders": [{"order": "the ground state's order (spins opposed in 2/3 of the Mn–Mn pairs at 5.60 Å)", "energy_meV_per_magnetic_atom": -14.5}, {"order": "spins opposed in half of the Mn–Mn pairs at 5.60 Å", "energy_meV_per_magnetic_atom": -14.3}, {"order": "parallel spins", "energy_meV_per_magnetic_atom": 0}, {"order": "no moments", "energy_meV_per_magnetic_atom": 3204}]}, "ground_state": {"method": "r²SCAN+U", "program": "dft", "energy_above_hull_meV_per_atom": 0}, "notes_on_the_results": {"notes": ["By their coarse meshes of k-points, the list's energies can be several meV off.", "Spins are opposed in 2/3 of the Mn–Mn pairs at 5.60 Å and in none at 7.92 Å. The spins form alternating (100) layers, 4.0 Å apart.", "This is the lowest state found from four collinear starts. The list's distances and energies, per Mn, are from rougher runs with fewer k-points, on the structure relaxed from parallel spins. With the full k-points, and relaxed only where that promised a gain, this state lies 14.8 meV per Mn below parallel spins. In rougher runs, whose k-points may differ, another magnetic order has nearly the lowest one's energy, and a gap in r²SCAN+U that is about 0.5 eV wider. In the list, the state at +3204 is a metal."]}}